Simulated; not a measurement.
{"formula": "Ga(OH)3", "space_group": "R-3", "property": "electric field gradients and quadrupole couplings", "method": {"name": "r²SCAN", "program": "dft", "known_error": "In our tests on 74 crystals, 83 quadrupole couplings of various elements lay typically 10% from the measured ones, and within 25% four times in five, though small ones can be far off."}, "notes": ["The gradients are for atoms at rest. Vzz is the tensor's principal value of largest size. A coupling is the size of eQVzz/h, for the isotope's tabulated quadrupole moment Q (Stone, IAEA, INDC(NDS)-0833, 2021). A site's number counts its element's sites in the structure's order.", "Our tests had no ²H. Where water or a CH₃, NH₃ or NH₄ group turns, a measured coupling is an average, and can be far smaller.", "The remaining notes are on the crystal's structure and ground state.", "The gap in r²SCAN is typically 20 to 30% too narrow, by our tests."], "caution": "Some of these results are doubtful; see the notes after them.", "structure": {"cell": {"a": 10.582, "c": 6.396}, "sites": [["Ga", "3a", 0, 0, 0], ["Ga", "9e", 0.5, 0, 0], ["O", "18f", 0.0168, 0.1622, 0.1773], ["O", "18f", 0.0477, 0.2719, 0.5888], ["H", "18f", 0.0269, 0.6047, 0.6572], ["H", "18f", 0.069, 0.8851, 0.7292]], "relaxed_in": "r²SCAN", "starting_structure": "a calculated one from the Materials Project"}, "values": {"sites": {"Ga1": {"Vzz_1e21_V_per_m2": -0.68, "asymmetry": 0.0, "Vzz_axis": "along c", "isotope": "69Ga", "quadrupole_coupling_size_MHz": 2.83, "highest_NQR_line_MHz": 1.41}, "Ga2": {"Vzz_1e21_V_per_m2": 2.79, "asymmetry": 0.36, "Vzz_axis": "at 79° to its shortest bond (to O)", "isotope": "69Ga", "quadrupole_coupling_size_MHz": 11.5, "highest_NQR_line_MHz": 5.89}, "O1": {"Vzz_1e21_V_per_m2": -9.23, "asymmetry": 0.65, "isotope": "17O", "quadrupole_coupling_size_MHz": 5.71, "highest_NQR_line_MHz": 1.6}, "O2": {"Vzz_1e21_V_per_m2": -9.32, "asymmetry": 0.88, "isotope": "17O", "quadrupole_coupling_size_MHz": 5.77, "highest_NQR_line_MHz": 1.56}, "H1": {"Vzz_1e21_V_per_m2": 3.26, "asymmetry": 0.07, "isotope": "2H", "quadrupole_coupling_size_MHz": 0.225, "highest_NQR_line_MHz": 0.173}, "H2": {"Vzz_1e21_V_per_m2": 3.05, "asymmetry": 0.1, "isotope": "2H", "quadrupole_coupling_size_MHz": 0.211, "highest_NQR_line_MHz": 0.163}}}, "ground_state": {"method": "r²SCAN", "program": "dft", "energy_above_hull_meV_per_atom": 0, "magnetic_order": "none"}, "notes_on_the_results": {"notes": ["By Löwdin's projections, Ga1's p orbital along the axis of Vzz holds 0.41 electrons, and the two across it 0.41 each on average; Ga2's p orbital along the axis of Vzz holds 0.42 electrons, and the two across it 0.41 each on average. These counts move charge from anions to cations, so they compare only between sites with like neighbours, and to about 0.03 electron. In our tests an imbalance of under 0.2 electron followed the gradient poorly.", "Where the asymmetry is near 1, Vzz's sign and axis say little."]}, "run_times": {"this_property": ["r²SCAN single point with electric field gradients (28 atoms, 6×6×6 k-mesh): 7 s on 16 vCPUs (Intel Xeon).", "r²SCAN single point (28 atoms, 6×6×6 k-mesh): 4 s on 16 vCPUs (AMD EPYC).", "Together these used 2.9 vCPU-minutes."]}}